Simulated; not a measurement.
{"formula": "Cd2ZnS3", "space_group": "Imm2", "property": "a calculation that gave no result", "of": {"calculation": "a switching path"}, "method": {"name": "a switching path, for the crystal as relaxed in r²SCAN", "program": "The DFT code for the ground state"}, "notes": ["The remaining notes are on the crystal's structure and ground state.", "The gap in r²SCAN is typically 20 to 30% too narrow, by our tests."], "structure": {"cell": {"a": 4.013, "b": 12.119, "c": 5.743}, "sites": [["Cd", "4d", 0, 0.3368, 0], ["Zn", "2a", 0, 0, 0.0013], ["S", "2b", 0, 0.5, 0.7219], ["S", "4d", 0, 0.1578, 0.7689]], "relaxed_in": "r²SCAN", "starting_structure": "a calculated one from the Alexandria database"}, "ground_state": {"method": "r²SCAN", "program": "dft", "energy_above_hull_meV_per_atom": 12, "magnetic_order": "none"}, "notes_on_the_results": {"notes": ["The polarisation would be the change from a reference, a non-polar structure halfway to the reversed crystal, and each one that DFT was given couldn't be relaxed, or changed too far as it relaxed. The search found only far references, which take a large shear, or a shift of over 1.2 Å for some atom or 0.56 Å as a root mean square. A real crystal may well not switch by so long a route. Of four far references that were found, DFT was given only the nearest two."]}, "run_times": {"this_calculation": ["The learned potential PET-OMat, screening of polarisation-switching paths (6 atoms, 4 paths): 11 s on 4 vCPUs (Intel Xeon).", "r²SCAN relaxation, 3 runs (6 atoms): from 13 s (160 k-points, 6 steps) to 35 s (80 k-points, 16 steps) on 4 vCPUs (AMD EPYC), summing to 65 s.", "r²SCAN relaxation, 2 runs (6 atoms): 8 s (320 k-points, 3 steps) and 9 s (200 k-points, 5 steps) on 16 vCPUs (AMD EPYC).", "r²SCAN single point (6 atoms, 400 k-points): 7 s on 4 vCPUs (AMD EPYC).", "Together these used 10 vCPU-minutes."]}}